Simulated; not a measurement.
{"formula": "C16H28N2O5S", "space_group": "P1", "property": "Bader charges", "method": {"name": "r²SCAN+rVV10, with Bader's analysis of the density", "program": "our DFT code", "known_error": "In our tests on over 100 crystals, our DFT code's and VASP's mean charges of an element differed by 0.01 e in the median, and by about 0.3 e at most, in perchlorates, where our DFT code's match a calculation with all the electrons."}, "notes": ["Sites are numbered by element in the order of the structure's list, and are given only where an element's atoms differ by 0.05 e or more.", "A Bader charge is not an oxidation state: in a salt it's usually smaller, and in an alloy it also counts how the atoms share the space.", "Our own script averages the atoms' charges, and gives any maximum of the density on a bond between two like atoms of a non-metal or metalloid to those atoms.", "The remaining notes are on the crystal's structure and ground state.", "In a crystal of molecules, the gap in r²SCAN+rVV10 was typically 35 to 45% narrower than by G₀W₀ in our tests."], "caution": "The crystal's structure or ground state is in some doubt; see the notes after the results.", "values": {"mean_charges_e": {"C": 0.33, "H": 0.05, "O": -1.16, "N": -1.37, "S": 1.75}, "charges_of_unlike_sites_e": {"C1": 0.03, "C2": -0.05, "C3": -0.03, "C4": -0.02, "C5": 0.02, "C6": 0.41, "C7": 0.99, "C8": 0.13, "C9": 0.47, "C10": 0.97, "C11": 0.47, "C12": 0.47, "C13": 0.44, "C14": -0.04, "C15": 1.02, "C16": 0.03, "H1": 0.04, "H2": 0.02, "H3": 0.02, "H4": 0.03, "H5": 0.02, "H6": 0.03, "H7": 0.07, "H8": 0.07, "H9": 0.01, "H10": 0.06, "H11": 0.02, "H12": 0.08, "H13": 0.04, "H14": 0.04, "H15": 0.03, "H16": 0.03, "H17": 0.04, "H18": 0.06, "H19": 0.04, "H20": 0.03, "H21": 0.02, "H22": 0.03, "H23": 0.0, "H24": 0.06, "H25": 0.03, "H26": 0.02, "H27": 0.46, "H28": 0.04, "O1": -1.11, "O2": -1.1, "O3": -1.11, "O4": -1.11, "O5": -1.35}, "mean_basin_volumes_Å3": {"C": 7.7, "H": 6.5, "O": 14.9, "N": 17.0, "S": 16.0}}, "structure": {"cell": {"a": 5.952, "b": 8.742, "c": 9.759, "alpha": 118.19, "beta": 93.89, "gamma": 96.07}, "sites": [["C", "1a", 0, 0, 0], ["C", "1a", -0.042, 0.376, 0.5613], ["C", "1a", 0.0333, 0.2764, 0.3997], ["C", "1a", 0.0417, 0.3062, 0.6687], ["C", "1a", 0.1245, 0.7583, 0.1438], ["C", "1a", 0.1528, 0.8593, 0.9355], ["C", "1a", 0.2253, 0.7812, 0.2992], ["C", "1a", 0.2823, 0.8405, 0.07], ["C", "1a", 0.4202, 0.9609, 0.5359], ["C", "1a", 0.4562, 0.7331, 0.0012], ["C", "1a", 0.5113, 0.3188, 0.1101], ["C", "1a", 0.5558, 0.8103, 0.4469], ["C", "1a", 0.7327, 0.4496, 0.1535], ["C", "1a", 0.7009, 0.372, 0.5455], ["C", "1a", 0.7595, 0.1893, 0.9433], ["C", "1a", 0.896, 0.0402, 0.876], ["H", "1a", -0.0164, 0.33, 0.3235], ["H", "1a", 0.0303, 0.0768, 0.8208], ["H", "1a", -0.0473, 0.1392, 0.3453], ["H", "1a", -0.0231, 0.368, 0.7813], ["H", "1a", -0.0145, 0.1641, 0.6108], ["H", "1a", 0.1023, 0.1197, 0.094], ["H", "1a", 0.0728, 0.6181, 0.0632], ["H", "1a", 0.1091, 0.7115, 0.3415], ["H", "1a", 0.2177, 0.278, 0.4085], ["H", "1a", 0.2835, 0.9022, 0.882], ["H", "1a", 0.228, 0.3286, 0.691], ["H", "1a", 0.3685, 0.9709, 0.1597], ["H", "1a", 0.3186, 0.9345, 0.6141], ["H", "1a", 0.3766, 0.3453, 0.0457], ["H", "1a", 0.4471, 0.3165, 0.2113], ["H", "1a", 0.5261, 0.0895, 0.6014], ["H", "1a", 0.5564, 0.7211, 0.4962], ["H", "1a", 0.7081, 0.5487, 0.1187], ["H", "1a", 0.7323, 0.8555, 0.4429], ["H", "1a", 0.6531, 0.4466, 0.4874], ["H", "1a", 0.6168, 0.2359, 0.473], ["H", "1a", 0.6365, 0.4256, 0.6587], ["H", "1a", 0.69, 0.2189, 0.852], ["H", "1a", 0.8001, 0.5126, 0.2776], ["H", "1a", 0.7859, 0.9243, 0.7819], ["H", "1a", 0.8637, 0.9609, 0.0519], ["H", "1a", 0.8657, 0.6598, 0.8299], ["H", "1a", 0.9692, 0.8176, 0.1625], ["O", "1a", 0.2733, 0.961, 0.4142], ["O", "1a", 0.4384, 0.721, 0.2898], ["O", "1a", 0.576, 0.1509, 0.0129], ["O", "1a", 0.8934, 0.3428, 0.0654], ["O", "1a", 0.9817, 0.6721, 0.5419], ["N", "1a", 0.0307, 0.6886, 0.8166], ["N", "1a", 0.5863, 0.6452, 0.9348], ["S", "1a", 0.1028, 0.6059, 0.6374]], "relaxed_in": "r²SCAN+rVV10", "starting_structure": "a measured one from the Crystallography Open Database"}, "ground_state": {"method": "r²SCAN+rVV10", "program": "our DFT code", "energy_above_hull_meV_per_atom": 203, "magnetic_order": "none"}, "notes_on_the_results": {"notes": ["The basins leave out 2% of the cell, where the density is under 0.001 electrons per bohr³.", "The remaining notes are on the crystal's structure and ground state.", "The crystal's relaxation moved far from the starting structure.", "Its volume ends 6% smaller than in the measured structure from which it began. The calculation leaves out thermal and zero-point expansion."]}, "run_times": {"this_property": ["Our DFT code, r²SCAN+rVV10 single point with Bader charges (52 atoms, 96 k-points): 41 s on 16 vCPUs (AMD EPYC)."]}}